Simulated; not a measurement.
{"material": "monolayer MoSi₂N₄ on PtTe", "family": "contacts to monolayer semiconductors", "design": {"channel": "MoSi2N4", "contact": "PtTe", "face": null}, "system": "monolayer MoSi₂N₄ on PtTe", "channel": "MoSi₂N₄", "contact": "PtTe", "contact_structure": "rhombohedral", "contact_face": "(0001)", "method": "One unstrained sheet on a slab of the contact, relaxed in r²SCAN+rVV10 by our DFT code, with 0.1 eV of Gaussian smearing, from a structure that the learned potential PET-MAD had chosen and relaxed. The free sheet's HSE06 band edges, with spin–orbit shifts from r²SCAN in VASP, are placed by the electrostatic potential at the sheet's innermost atoms. The values are the cells' weighted mean.", "check_against_measurements": {"summary": "Against published spectra of 18 monolayers on clean conductors (such as those of Bruix et al.), hole barriers were 0.20 eV off (root mean square, and 0.64 at worst), and the change from one channel to another 0.13 eV off, while three monolayer transistors' electron barriers (Xing et al. and Liu et al.) were 0.16 to 0.63 eV under the calculated ones. The change from one contact to another is much less sure: in those spectra it was 0.23 eV off, no better than predicting no change (0.20), and in devices, mostly of thicker flakes that were calculated as one sheet, it was 0.34 eV off against 0.42, a gain that rests on one laboratory's series, with only 5 of 14 large calculated changes measured at half their size or more. One more measured contact gave no result, as its relaxation didn't settle. A later comparison, with one spectrum each of MoSSe, WSSe, PtTe₂, phosphorene, arsenene and PbI₂ (such as that of Sakano et al.), was worse: their hole barriers were 0.38 eV off (0.73 for phosphorene), and a change of channel 0.41 eV, against 0.73 for predicting none. Beyond those, only the dichalcogenides of Mo and W, PtSe₂, InSe and GaSe were compared. The other properties, the metallic compounds and most of the other contacts weren't.", "properties": {"electron barrier": {"bar": "missed, with an error of 0.23 eV in a change of contact in spectra, against 0.20 for predicting no change, though it met the bar in devices and, over all the spectra, for a change of channel", "least_change_taken_as_resolved": "0.45 eV"}, "hole barrier": {"bar": "missed, with an error of 0.23 eV in a change of contact in spectra, against 0.20 for predicting no change, though it met the bar in devices and, over all the spectra, for a change of channel", "least_change_taken_as_resolved": "0.45 eV"}}, "failed": {"a barrier's change between two contacts, against spectra": "an error in a change of 0.23 eV, against a bar of 0.40 and 0.20 for predicting no change, though it beat that against devices"}}, "limits": "This is an ideal, clean and static contact to an undoped sheet, unlike a metal that is evaporated straight onto one. The free sheet's edges are moved rigidly, which leaves out the contact's screening of the gap and the mixing of their states. Barriers read from transistors can be far lower. Only pure Fe, Co and Ni have spin, and no charge density wave is looked for, though a contact's free top layer can relax into one. The sheet can shift one thin slab's work function by up to about 0.3 eV.", "definitions": "The electron barrier is the sheet's conduction edge less the Fermi level, and the hole barrier the Fermi level less its valence edge. The spacing is between the two facing planes of atoms. The work of separation parts the two without letting either relax.", "free_sheet": {"structure": "MoSi₂N₄ type (α₁)", "lattice_A": [2.889, 2.889], "ionisation_energy_eV": 5.873, "electron_affinity_eV": 3.496}, "values": {"electron_barrier_eV": 1.089, "hole_barrier_eV": 1.288, "work_function_of_slab_underside_eV": 4.759, "vacuum_level_change_on_adding_sheet_eV": -0.175, "rigid_work_of_separation_J_per_m2": 0.301, "spacing_between_outer_planes_A": 3.512}, "cells": [{"contact_thickness": "2 layers", "contact_strains": [-0.0061, -0.0061], "area_A2": 93.98, "weight": 1, "values": {"electron_barrier_eV": 1.089, "hole_barrier_eV": 1.288, "work_function_of_slab_underside_eV": 4.759, "vacuum_level_change_on_adding_sheet_eV": -0.175, "rigid_work_of_separation_J_per_m2": 0.301, "spacing_between_outer_planes_A": 3.512}, "largest_force_eV_per_A": 0.015, "structure_from_learned_potential": {"cell_A": [[-2.889, 10.009, 0.0], [-7.223, -7.507, 0.0], [0.0, 0.0, 35.431]], "symbols": ["Mo", "N", "Si", "N", "N", "Si", "N", "Mo", "N", "Si", "N", "N", "Si", "N", "Mo", "N", "Si", "N", "N", "Si", "N", "Mo", "N", "Si", "N", "N", "Si", "N", "Mo", "N", "Si", "N", "N", "Si", "N", "Mo", "N", "Si", "N", "N", "Si", "N", "Mo", "N", "Si", "N", "N", "Si", "N", "Mo", "N", "Si", "N", "N", "Si", "N", "Mo", "N", "Si", "N", "N", "Si", "N", "Mo", "N", "Si", "N", "N", "Si", "N", "Mo", "N", "Si", "N", "N", "Si", "N", "Mo", "N", "Si", "N", "N", "Si", "N", "Mo", "N", "Si", "N", "N", "Si", "N", "Te", "Te", "Te", "Te", "Te", "Te", "Te", "Pt", "Pt", "Pt", "Pt", "Pt", "Pt", "Pt", "Pt", "Pt", "Pt", "Pt", "Pt", "Pt", "Pt", "Te", "Te", "Te", "Te", "Te", "Te", "Te", "Te", "Te", "Te", "Te", "Te", "Te", "Te", "Pt", "Pt", "Pt", "Pt", "Pt", "Pt", "Pt", "Pt", "Pt", "Pt", "Pt", "Pt", "Pt", "Pt", "Te", "Te", "Te", "Te", "Te", "Te", "Te"], "positions_A": [[-8.144, 3.147, 24.927], [-8.145, 4.817, 26.19], [-8.145, 4.816, 27.925], [-6.699, 3.983, 28.429], [-8.144, 4.818, 23.67], [-8.142, 4.819, 21.938], [-6.698, 3.988, 21.436], [-9.589, 5.651, 24.93], [-9.59, 7.321, 26.191], [-9.589, 7.319, 27.925], [-8.144, 6.485, 28.431], [-9.59, 7.322, 23.671], [-9.586, 7.321, 21.94], [-8.14, 6.49, 21.448], [-11.034, 8.154, 24.928], [-11.034, 9.823, 26.188], [-11.034, 9.821, 27.923], [-9.589, 8.988, 28.429], [-11.034, 9.824, 23.662], [-11.031, 9.823, 21.925], [-9.583, 8.988, 21.436], [-6.699, 5.65, 24.932], [-6.7, 7.32, 26.193], [-6.7, 7.319, 27.927], [-5.254, 6.485, 28.43], [-6.699, 7.321, 23.678], [-6.697, 7.32, 21.95], [-5.256, 6.487, 21.446], [-8.144, 8.154, 24.932], [-8.145, 9.823, 26.19], [-8.144, 9.821, 27.925], [-6.699, 8.988, 28.431], [-8.144, 9.823, 23.67], [-8.14, 9.823, 21.938], [-6.696, 8.986, 21.447], [-9.589, 10.656, 24.927], [-9.59, 12.324, 26.188], [-9.589, 12.323, 27.923], [-8.144, 11.49, 28.429], [-9.589, 12.325, 23.662], [-9.586, 12.325, 21.926], [-8.139, 11.49, 21.432], [-5.253, 8.153, 24.932], [-5.254, 9.823, 26.19], [-5.255, 9.821, 27.925], [-3.81, 8.988, 28.429], [-5.254, 9.824, 23.67], [-5.252, 9.823, 21.938], [-3.81, 8.988, 21.434], [-6.698, 10.656, 24.93], [-6.7, 12.324, 26.19], [-6.7, 12.323, 27.924], [-5.255, 11.49, 28.429], [-6.699, 12.325, 23.666], [-6.697, 12.325, 21.934], [-5.252, 11.491, 21.432], [-8.144, 13.156, 24.928], [-8.145, 14.826, 26.191], [-8.144, 14.825, 27.925], [-6.699, 13.992, 28.43], [-8.145, 14.826, 23.671], [-8.142, 14.827, 21.939], [-6.699, 13.994, 21.433], [-2.364, 8.154, 24.926], [-2.366, 9.822, 26.188], [-2.366, 9.821, 27.923], [-0.921, 8.988, 28.428], [-2.365, 9.823, 23.661], [-2.363, 9.823, 21.924], [-0.918, 8.99, 21.424], [-3.808, 10.655, 24.928], [-3.81, 12.325, 26.189], [-3.81, 12.323, 27.924], [-2.366, 11.489, 28.429], [-3.81, 12.326, 23.666], [-3.808, 12.326, 21.933], [-2.363, 11.495, 21.433], [-5.254, 13.158, 24.929], [-5.256, 14.827, 26.189], [-5.255, 14.825, 27.924], [-3.81, 13.992, 28.429], [-5.256, 14.828, 23.666], [-5.253, 14.828, 21.933], [-3.806, 13.996, 21.433], [-6.699, 15.66, 24.93], [-6.699, 17.329, 26.19], [-6.699, 17.328, 27.924], [-5.254, 16.494, 28.429], [-6.699, 17.33, 23.668], [-6.698, 17.329, 21.935], [-5.255, 16.495, 21.431], [0.002, 0.003, 17.949], [-2.272, 3.218, 17.955], [-3.924, -0.345, 17.941], [-5.579, -3.937, 17.937], [-4.532, 6.436, 17.94], [-6.192, 2.859, 17.945], [-7.849, -0.71, 17.948], [-8.051, 1.55, 16.685], [-7.438, -5.244, 16.683], [-1.859, -1.308, 16.687], [-6.397, 5.125, 16.687], [-2.474, 5.476, 16.682], [-4.127, 1.914, 16.681], [-5.781, -1.666, 16.69], [-2.067, 0.955, 15.18], [-4.334, 4.178, 15.18], [-5.984, 0.599, 15.186], [-7.632, -2.978, 15.182], [-3.716, -2.617, 15.187], [-8.255, 3.818, 15.186], [-2.684, 7.747, 15.186], [0.001, 0.003, 13.916], [-2.269, 3.221, 13.912], [-3.923, -0.356, 13.912], [-5.568, -3.928, 13.913], [-4.542, 6.441, 13.913], [-6.191, 2.864, 13.915], [-7.842, -0.712, 13.917], [-8.049, 1.549, 11.038], [-7.43, -5.243, 11.038], [-1.857, -1.311, 11.038], [-6.398, 5.124, 11.038], [-2.476, 5.481, 11.038], [-4.128, 1.906, 11.038], [-5.779, -1.668, 11.038], [-5.985, 0.596, 9.762], [-8.255, 3.813, 9.762], [-2.683, 7.745, 9.762], [-4.334, 4.17, 9.762], [-7.636, -2.979, 9.762], [-2.064, 0.953, 9.762], [-3.715, -2.621, 9.762], [0.0, 0.0, 8.258], [-2.27, 3.217, 8.258], [-3.921, -0.358, 8.258], [-5.572, -3.932, 8.258], [-4.54, 6.434, 8.258], [-6.191, 2.86, 8.258], [-7.842, -0.715, 8.258], [-8.049, 1.549, 7.0], [-7.43, -5.243, 7.0], [-1.857, -1.311, 7.0], [-6.398, 5.124, 7.0], [-2.476, 5.481, 7.0], [-4.128, 1.906, 7.0], [-5.779, -1.668, 7.0]]}, "structure_after_dft": {"cell_A": [[-2.889, 10.009, 0.0], [-7.223, -7.507, 0.0], [0.0, 0.0, 35.431]], "symbols": ["Mo", "N", "Si", "N", "N", "Si", "N", "Mo", "N", "Si", "N", "N", "Si", "N", "Mo", "N", "Si", "N", "N", "Si", "N", "Mo", "N", "Si", "N", "N", "Si", "N", "Mo", "N", "Si", "N", "N", "Si", "N", "Mo", "N", "Si", "N", "N", "Si", "N", "Mo", "N", "Si", "N", "N", "Si", "N", "Mo", "N", "Si", "N", "N", "Si", "N", "Mo", "N", "Si", "N", "N", "Si", "N", "Mo", "N", "Si", "N", "N", "Si", "N", "Mo", "N", "Si", "N", "N", "Si", "N", "Mo", "N", "Si", "N", "N", "Si", "N", "Mo", "N", "Si", "N", "N", "Si", "N", "Te", "Te", "Te", "Te", "Te", "Te", "Te", "Pt", "Pt", "Pt", "Pt", "Pt", "Pt", "Pt", "Pt", "Pt", "Pt", "Pt", "Pt", "Pt", "Pt", "Te", "Te", "Te", "Te", "Te", "Te", "Te", "Te", "Te", "Te", "Te", "Te", "Te", "Te", "Pt", "Pt", "Pt", "Pt", "Pt", "Pt", "Pt", "Pt", "Pt", "Pt", "Pt", "Pt", "Pt", "Pt", "Te", "Te", "Te", "Te", "Te", "Te", "Te"], "positions_A": [[-8.15, 3.141, 24.892], [-8.151, 4.809, 26.139], [-8.15, 4.81, 27.873], [-6.706, 3.976, 28.368], [-8.15, 4.81, 23.651], [-8.15, 4.811, 21.918], [-6.707, 3.979, 21.422], [-9.595, 5.644, 24.894], [-9.596, 7.312, 26.139], [-9.595, 7.312, 27.873], [-8.15, 6.478, 28.37], [-9.595, 7.313, 23.652], [-9.594, 7.314, 21.919], [-8.148, 6.481, 21.435], [-11.04, 8.147, 24.892], [-11.04, 9.815, 26.136], [-11.039, 9.814, 27.871], [-9.595, 8.981, 28.369], [-11.04, 9.815, 23.644], [-11.039, 9.815, 21.908], [-9.591, 8.98, 21.422], [-6.706, 5.643, 24.896], [-6.705, 7.312, 26.141], [-6.706, 7.312, 27.875], [-5.26, 6.478, 28.37], [-6.705, 7.312, 23.658], [-6.706, 7.312, 21.927], [-5.265, 6.478, 21.431], [-8.151, 8.147, 24.897], [-8.15, 9.816, 26.138], [-8.15, 9.815, 27.873], [-6.706, 8.981, 28.37], [-8.15, 9.814, 23.651], [-8.149, 9.814, 21.917], [-6.704, 8.977, 21.432], [-9.595, 10.649, 24.892], [-9.595, 12.316, 26.136], [-9.595, 12.317, 27.871], [-8.15, 11.483, 28.368], [-9.595, 12.316, 23.644], [-9.595, 12.316, 21.909], [-8.149, 11.48, 21.416], [-5.26, 8.147, 24.896], [-5.26, 9.815, 26.138], [-5.261, 9.814, 27.873], [-3.816, 8.98, 28.368], [-5.26, 9.815, 23.65], [-5.26, 9.814, 21.916], [-3.818, 8.978, 21.419], [-6.705, 10.649, 24.893], [-6.705, 12.317, 26.137], [-6.705, 12.317, 27.872], [-5.261, 11.483, 28.368], [-6.705, 12.316, 23.645], [-6.705, 12.316, 21.91], [-5.26, 11.481, 21.415], [-8.15, 13.15, 24.892], [-8.15, 14.818, 26.138], [-8.15, 14.818, 27.873], [-6.705, 13.984, 28.368], [-8.15, 14.818, 23.65], [-8.152, 14.819, 21.917], [-6.708, 13.985, 21.415], [-2.371, 8.147, 24.891], [-2.371, 9.814, 26.136], [-2.372, 9.814, 27.871], [-0.927, 8.98, 28.367], [-2.371, 9.815, 23.644], [-2.371, 9.815, 21.907], [-0.927, 8.981, 21.41], [-3.815, 10.649, 24.892], [-3.817, 12.317, 26.137], [-3.816, 12.316, 27.872], [-2.372, 11.482, 28.368], [-3.816, 12.318, 23.646], [-3.816, 12.318, 21.911], [-2.37, 11.486, 21.417], [-5.261, 13.151, 24.891], [-5.261, 14.818, 26.137], [-5.261, 14.818, 27.872], [-3.816, 13.984, 28.369], [-5.262, 14.819, 23.645], [-5.262, 14.819, 21.91], [-3.814, 13.987, 21.417], [-6.706, 15.652, 24.893], [-6.704, 17.321, 26.138], [-6.705, 17.321, 27.872], [-5.26, 16.487, 28.368], [-6.706, 17.321, 23.649], [-6.707, 17.32, 21.915], [-5.263, 16.487, 21.415], [0.001, -0.001, 17.916], [-2.272, 3.216, 17.911], [-3.925, -0.346, 17.901], [-5.579, -3.941, 17.898], [-4.529, 6.434, 17.904], [-6.191, 2.856, 17.913], [-7.848, -0.712, 17.914], [-8.05, 1.55, 16.656], [-7.436, -5.249, 16.65], [-1.858, -1.308, 16.657], [-6.394, 5.122, 16.658], [-2.471, 5.477, 16.649], [-4.129, 1.913, 16.646], [-5.782, -1.668, 16.659], [-2.069, 0.95, 15.162], [-4.334, 4.175, 15.161], [-5.987, 0.595, 15.167], [-7.632, -2.983, 15.164], [-3.717, -2.621, 15.17], [-8.254, 3.814, 15.169], [-2.684, 7.745, 15.169], [0.001, 0.001, 13.907], [-2.27, 3.217, 13.903], [-3.926, -0.361, 13.901], [-5.568, -3.933, 13.9], [-4.543, 6.439, 13.902], [-6.192, 2.859, 13.905], [-7.844, -0.716, 13.906], [-8.049, 1.549, 11.126], [-7.43, -5.243, 11.126], [-1.857, -1.311, 11.126], [-6.398, 5.124, 11.126], [-2.476, 5.481, 11.126], [-4.128, 1.906, 11.126], [-5.779, -1.668, 11.126], [-5.985, 0.596, 9.865], [-8.255, 3.813, 9.865], [-2.683, 7.745, 9.865], [-4.334, 4.17, 9.865], [-7.636, -2.979, 9.865], [-2.064, 0.953, 9.865], [-3.715, -2.621, 9.865], [0.0, 0.0, 8.379], [-2.27, 3.217, 8.379], [-3.921, -0.358, 8.379], [-5.572, -3.932, 8.379], [-4.54, 6.434, 8.379], [-6.191, 2.86, 8.379], [-7.842, -0.715, 8.379], [-8.049, 1.549, 7.118], [-7.43, -5.243, 7.118], [-1.857, -1.311, 7.118], [-6.398, 5.124, 7.118], [-2.476, 5.481, 7.118], [-4.128, 1.906, 7.118], [-5.779, -1.668, 7.118]]}}], "run_times": ["starting structure from the learned potential PET-MAD (147 atoms): 119 s on 16 vCPUs (AMD EPYC).", "r²SCAN+rVV10 relaxation in our DFT code (147 atoms): 1,056 s on 60 vCPUs (Intel Xeon).", "r²SCAN+rVV10 single point in our DFT code (147 atoms): 359 s on 60 vCPUs (AMD EPYC).", "r²SCAN+rVV10 single points on the whole and its two parts in our DFT code (147 atoms): 409 s on 60 vCPUs (AMD EPYC)."]}